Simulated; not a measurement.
{"material": "Co(0001) on TiC(110) (rock salt structure)", "family": "metal films on conducting carbides and nitrides", "design": {"metal": "Co(0001)", "substrate": "TiC(110)"}, "interface": "Co(0001) on TiC(110) (rock salt structure)", "metal_structure": "hcp", "model": "A clean film on a clean face, at 0 K. It is strained to a common cell with at least six of its atoms to a layer, and never to a smaller one or a multiple of that, even where the two lattices match, so it usually meets the face at many different sites. The work of adhesion is the work to part them, or twice the metal's surface energy if that is less. The contact angle follows from it by the Young–Dupré equation.", "method": "r²SCAN+rVV10 with PAW at 450 eV, in the DFT code. The learned potential PET-MAD searched for the face's reconstruction and the film's placing, and DFT relaxed the lowest that it found, with the ceramic's lower half held and the film's outer layers rigid. There is no dipole correction. The ceramic's surface energy is that of the lowest reconstruction that PET-MAD found in short searches of the face's smallest cell and of larger ones, by r²SCAN+rVV10, with its own PAW datasets and a smooth cutoff centred on 390 eV. It was relaxed on the slab's top, and the underside's share was taken off, so that the value is for a slab with it on both faces. A longer search might lower it. Each material's crystal, the ceramic's surface energy, the metal's and an insulator's band edges were calculated once beforehand, and aren't among this design's timed runs. The crystals and edges are from the DFT code, and a surface energy whose method isn't given above is from the DFT code.", "check_against_measurements": {"summary": "The work of adhesion was compared with published wetting, mostly read at second hand (Samsonov 1980, Xiao 1996, Nicholas 1998, Frage 2002, and others). Nearly all is of liquid drops, whose works were divided by 0.78, the median ratio of the liquids' measured tensions to the calculated surface energies. Only six pairs on these crystals were scored, too few for a verdict. Changes between Ag, Cu, Co and Ni on TiN were 0.89 J/m² off, against 1.68 for predicting none. The one change of substrate was 2.7 J/m² off, against a single doubtful angle for Co on ZrN, so the least change is supported only for a change of metal. On TiN and TiC, Ag, Cu, Co and Sn came out 0.5 to 1.2 J/m² too high. Pairs that reacted in the laboratory or were disputed were left out, though some are allowed here, such as Co on TiC. The angle was not scored, and the height is unchecked. Those six are all on the rock salt structure. Two that were found later, Cu on Mo₂C and Ag on Ti₂SnC, were missed by 0.1 and 0.2 J/m². The second was calculated to wet fully, so its value is just twice silver's surface energy. The other structures are unchecked, as are films of Sb, Bi and compounds.", "properties": {"work of adhesion": {"bar": "missed, with an error in a change of 1.30 J/m² where at most 0.45 was allowed, on 4 independent changes where 8 were needed", "least_change_taken_as_resolved": "1.5 J/m²"}}}, "warnings": ["The pair was screened for reactions by a potential with no spin, which can miss this metal's."], "caution": "Some of these results are doubtful; see the notes after them.", "work_of_adhesion_J_per_m2": null, "work_to_part_J_per_m2": null, "work_to_part_before_sides_relax_J_per_m2": null, "work_to_part_by_PET_MAD_J_per_m2": null, "given_back_as_sides_relax_J_per_m2": null, "contact_angle_degrees": null, "metal_surface_energy_J_per_m2": 2.55, "ceramic_surface_energy_mean_of_both_faces_J_per_m2": 3.45, "first_layer_above_highest_ceramic_atom_angstrom": 1.51, "first_layer_to_nearest_ceramic_atom": {"Co–C": {"least_angstrom": 2.03, "mean_angstrom": 2.05, "film_atoms": 10, "film_atoms_near_the_least": 10, "near_means_within_angstrom": 0.35}, "Co–Ti": {"least_angstrom": 2.41, "mean_angstrom": 2.49, "film_atoms": 10, "film_atoms_near_the_least": 10, "near_means_within_angstrom": 0.35}}, "in_the_top_angstrom_of_a_cell_of_the_bare_face": "1 C and 1 Ti, for the reconstruction under the film", "area_angstrom2": 52.8, "film_principal_strains": [0.0122, -0.0082], "angle_as_laid_between_film_shortest_in_plane_bond_and_face_shortest_repeat_degrees": 0.0, "k_mesh": [6, 2, 1], "structure_relaxed_by_PET_MAD": {"cell_angstrom": [[0.0, 4.321, 0.0], [-12.221, 0.0, 0.0], [0.0, 0.0, 26.367]], "elements": ["C", "C", "C", "C", "Ti", "Ti", "Ti", "Ti", "C", "C", "C", "C", "Ti", "Ti", "Ti", "Ti", "C", "C", "C", "C", "Ti", "Ti", "Ti", "Ti", "C", "C", "C", "C", "Ti", "Ti", "Ti", "Ti", "C", "C", "C", "C", "Ti", "Ti", "Ti", "Ti", "C", "C", "C", "C", "Ti", "Ti", "Ti", "Ti", "Co", "Co", "Co", "Co", "Co", "Co", "Co", "Co", "Co", "Co", "Co", "Co", "Co", "Co", "Co", "Co", "Co", "Co", "Co", "Co", "Co", "Co", "Co", "Co", "Co", "Co", "Co", "Co", "Co", "Co", "Co", "Co", "Co", "Co", "Co", "Co", "Co", "Co", "Co", "Co"], "positions_angstrom": [[-9.167, 2.162, 5.5], [-6.112, 2.162, 5.5], [-3.056, 2.162, 5.5], [-0.001, 2.162, 5.5], [-9.165, 4.32, 5.62], [-6.11, 4.32, 5.62], [-3.055, 4.32, 5.62], [-12.22, 4.32, 5.62], [-7.638, 0.0, 6.951], [-4.583, 0.0, 6.951], [-1.527, 0.0, 6.951], [-10.693, 0.0, 6.951], [-7.638, 2.16, 6.975], [-4.583, 2.16, 6.975], [-1.528, 2.16, 6.975], [-10.694, 2.16, 6.975], [-9.166, 2.16, 8.559], [-6.111, 2.16, 8.559], [-3.055, 2.16, 8.559], [0.0, 2.16, 8.559], [-9.166, 0.0, 8.559], [-6.111, 0.0, 8.559], [-3.055, 0.0, 8.559], [0.0, 0.0, 8.559], [-7.635, 0.015, 10.122], [-4.586, -0.018, 10.125], [-1.525, -0.018, 10.125], [-10.697, 0.016, 10.122], [-7.64, 2.176, 10.048], [-4.582, 2.147, 10.05], [-1.529, 2.147, 10.05], [-10.692, 2.176, 10.048], [-9.167, 2.222, 11.618], [-6.114, 2.16, 11.62], [-3.056, 2.097, 11.625], [-12.22, 2.159, 11.62], [-9.168, 0.065, 11.6], [-6.115, -0.0, 11.568], [-3.057, -0.066, 11.602], [0.002, -0.001, 11.568], [-7.723, 0.117, 13.543], [-4.49, -0.118, 13.561], [-1.612, -0.117, 13.562], [-10.603, 0.117, 13.542], [-7.636, 2.231, 12.984], [-4.594, 2.084, 12.987], [-1.518, 2.084, 12.987], [-10.698, 2.23, 12.984], [-12.828, 3.284, 14.933], [-11.6, 5.378, 14.926], [-15.273, 3.365, 14.675], [-14.033, 5.404, 15.053], [-17.718, 3.286, 14.934], [-16.511, 5.403, 15.053], [-20.144, 3.275, 15.055], [-18.945, 5.378, 14.925], [-22.622, 3.274, 15.054], [-21.383, 5.3, 14.671], [-14.062, 3.89, 16.957], [-12.825, 6.097, 16.936], [-16.485, 3.891, 16.958], [-15.272, 6.114, 16.925], [-18.93, 3.92, 16.971], [-17.721, 6.097, 16.936], [-21.384, 3.928, 16.961], [-20.169, 6.043, 16.912], [-11.616, 3.92, 16.971], [-22.599, 6.044, 16.912], [-12.828, 3.183, 18.863], [-11.606, 5.343, 18.863], [-15.273, 3.183, 18.863], [-14.051, 5.343, 18.863], [-17.717, 3.183, 18.863], [-16.495, 5.343, 18.863], [-20.161, 3.183, 18.863], [-18.939, 5.343, 18.863], [-22.606, 3.183, 18.863], [-21.383, 5.343, 18.863], [-14.051, 3.903, 20.867], [-12.828, 6.063, 20.867], [-16.495, 3.903, 20.867], [-15.273, 6.063, 20.867], [-18.939, 3.903, 20.867], [-17.717, 6.063, 20.867], [-21.383, 3.903, 20.867], [-20.161, 6.063, 20.867], [-11.606, 3.903, 20.867], [-22.606, 6.063, 20.867]]}, "structure_relaxed_by_DFT": {"cell_angstrom": [[0.0, 4.321, 0.0], [-12.221, 0.0, 0.0], [0.0, 0.0, 26.367]], "elements": ["C", "C", "C", "C", "Ti", "Ti", "Ti", "Ti", "C", "C", "C", "C", "Ti", "Ti", "Ti", "Ti", "C", "C", "C", "C", "Ti", "Ti", "Ti", "Ti", "C", "C", "C", "C", "Ti", "Ti", "Ti", "Ti", "C", "C", "C", "C", "Ti", "Ti", "Ti", "Ti", "C", "C", "C", "C", "Ti", "Ti", "Ti", "Ti", "Co", "Co", "Co", "Co", "Co", "Co", "Co", "Co", "Co", "Co", "Co", "Co", "Co", "Co", "Co", "Co", "Co", "Co", "Co", "Co", "Co", "Co", "Co", "Co", "Co", "Co", "Co", "Co", "Co", "Co", "Co", "Co", "Co", "Co", "Co", "Co", "Co", "Co", "Co", "Co"], "positions_angstrom": [[-9.167, 2.162, 5.5], [-6.112, 2.162, 5.5], [-3.056, 2.162, 5.5], [-0.001, 2.162, 5.5], [-9.165, 4.32, 5.62], [-6.11, 4.32, 5.62], [-3.055, 4.32, 5.62], [-12.22, 4.32, 5.62], [-7.638, 0.0, 6.951], [-4.583, 0.0, 6.951], [-1.527, 0.0, 6.951], [-10.693, 0.0, 6.951], [-7.638, 2.16, 6.975], [-4.583, 2.16, 6.975], [-1.528, 2.16, 6.975], [-10.694, 2.16, 6.975], [-9.166, 2.16, 8.559], [-6.111, 2.16, 8.559], [-3.055, 2.16, 8.559], [0.0, 2.16, 8.559], [-9.166, 0.0, 8.559], [-6.111, 0.0, 8.559], [-3.055, 0.0, 8.559], [0.0, 0.0, 8.559], [-7.635, 0.014, 10.095], [-4.587, -0.012, 10.093], [-1.523, -0.012, 10.093], [-10.696, 0.014, 10.095], [-7.641, 2.173, 10.021], [-4.582, 2.149, 10.018], [-1.529, 2.149, 10.018], [-10.691, 2.173, 10.021], [-9.165, 2.219, 11.598], [-6.11, 2.163, 11.604], [-3.055, 2.105, 11.59], [-12.22, 2.163, 11.604], [-9.166, 0.056, 11.577], [-6.112, 0.002, 11.561], [-3.055, -0.054, 11.573], [0.001, 0.002, 11.561], [-7.692, 0.097, 13.43], [-4.517, -0.098, 13.442], [-1.588, -0.098, 13.441], [-10.635, 0.096, 13.432], [-7.633, 2.223, 12.957], [-4.58, 2.105, 12.947], [-1.528, 2.105, 12.946], [-10.697, 2.223, 12.957], [-12.835, 3.261, 14.982], [-11.61, 5.346, 14.975], [-15.272, 3.378, 14.601], [-14.049, 5.398, 15.104], [-17.708, 3.261, 14.984], [-16.494, 5.398, 15.103], [-20.15, 3.256, 15.116], [-18.934, 5.346, 14.972], [-22.614, 3.255, 15.116], [-21.383, 5.22, 14.576], [-14.071, 3.937, 16.963], [-12.797, 6.118, 16.969], [-16.469, 3.937, 16.964], [-15.271, 6.162, 16.98], [-18.916, 3.938, 17.007], [-17.744, 6.117, 16.969], [-21.381, 3.954, 17.018], [-20.186, 6.072, 16.917], [-11.625, 3.937, 17.007], [-22.576, 6.072, 16.918], [-12.826, 3.207, 19.012], [-11.604, 5.367, 19.012], [-15.271, 3.207, 19.012], [-14.048, 5.367, 19.012], [-17.715, 3.207, 19.012], [-16.493, 5.367, 19.012], [-20.159, 3.207, 19.012], [-18.937, 5.367, 19.012], [-22.603, 3.207, 19.012], [-21.381, 5.367, 19.012], [-14.049, 3.927, 21.016], [-12.826, 6.087, 21.016], [-16.493, 3.927, 21.016], [-15.271, 6.087, 21.016], [-18.937, 3.927, 21.016], [-17.715, 6.087, 21.016], [-21.381, 3.927, 21.016], [-20.159, 6.087, 21.016], [-11.604, 3.927, 21.016], [-22.603, 6.087, 21.016]]}, "notes_on_the_results": {"warnings": ["The ceramic's top, from which the height is taken, is at its highest C, and 0.36 Å above the bare face's. Of the atoms in its outer 1 Å, 4 of 4 C have risen by 0.35 to 0.36 Å. The rest have kept their heights within 0.1 Å.", "The film wasn't laid on the reconstruction whose surface energy is given, but on a costlier one. On the lower one its height, its structure and any barrier could differ a good deal."], "why_null": "Values of work_of_adhesion_J_per_m2, work_to_part_J_per_m2, work_to_part_before_sides_relax_J_per_m2, work_to_part_by_PET_MAD_J_per_m2, given_back_as_sides_relax_J_per_m2 and contact_angle_degrees that aren't known to be sound are left out."}, "run_times": ["search of a film's placings with PET-MAD (88 atoms): 62 s on 16 vCPUs (Intel Xeon).", "r²SCAN+rVV10 relaxation of a slab, 5 runs (40 to 88 atoms): 44 to 680 s each on 16 vCPUs (AMD EPYC)."]}